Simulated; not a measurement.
{"formula": "Fr4CdNi3F12", "space_group": "R-3m", "property": "Bader charges", "method": {"name": "r²SCAN+U (U = 2.4 eV on Ni), with Bader's analysis of the density", "program": "our DFT code", "known_error": "In our tests on over 100 crystals, our DFT code's and VASP's mean charges of an element differed by 0.01 e in the median, and by about 0.3 e at most, in perchlorates, where our DFT code's match a calculation with all the electrons."}, "notes": ["A Bader charge is not an oxidation state: in a salt it's usually smaller, and in an alloy it also counts how the atoms share the space.", "Our own script averages the atoms' charges, and gives any maximum of the density on a bond between two like atoms of a non-metal or metalloid to those atoms.", "The values leave out spin–orbit coupling.", "The remaining notes are on the crystal's structure and ground state.", "Nearly all the compounds of Fr from which the hull is built are copies of like elements' compounds, so a missing competing phase is likelier than usual.", "In our tests on five chlorides and bromides, the gap in r²SCAN with a U was up to 1.5 eV too narrow. We have tested no fluoride, whose gap may be several eV too narrow.", "r²SCAN+U can choose the wrong magnetic order, or give one to a crystal that really has none."], "structure": {"cell": {"a": 6.308, "c": 30.119}, "sites": [["Fr", "6c", 0, 0, 0.13], ["Fr", "6c", 0, 0, 0.2856], ["Cd", "3a", 0, 0, 0], ["Ni", "3b", 0, 0, 0.5], ["Ni", "6c", 0, 0, 0.4096], ["F", "18h", 0.1382, 0.8618, 0.4559], ["F", "18h", 0.1589, 0.8411, 0.6254]], "relaxed_in": "r²SCAN+U (U = 2.4 eV on Ni)", "starting_structure": "a guess, made by putting other elements into another crystal's structure, with its cell estimated from like compounds, by learned potentials and a fit to DFT's volumes"}, "values": {"mean_charges_e": {"Fr": 0.94, "Cd": 1.51, "Ni": 1.46, "F": -0.81}, "mean_basin_volumes_Å3": {"Fr": 34.6, "Cd": 14.4, "Ni": 8.9, "F": 13.9}}, "ground_state": {"method": "r²SCAN+U", "program": "our DFT code", "energy_above_hull_meV_per_atom": 0, "magnetic_order": "antiferromagnetic"}, "run_times": {"this_property": ["Our DFT code, r²SCAN+U single point with Bader charges (40 atoms, 100 k-points, spin-polarised): 3.6 min on 16 vCPUs (Intel Xeon)."]}}